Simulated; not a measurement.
{"material": "amorphous As₂₇Ge₂₁Si₁₈Se₃₄", "nominal_atomic_percent": {"As": 27.0, "Ge": 21.0, "Se": 34.0, "Si": 18.0}, "how_its_cells_were_made": "A learned potential (a NEP) cooled 6 melts of about 99 atoms (starting temperature 1200 K) at 0.7 K/ps, under 0.3 GPa, and another, PET-MAD, annealed them. VASP, in r²SCAN+rVV10 without spin, then relaxed each glass's atoms and volume at 0 K. The melts were cooled under a load, which was chosen to bring six trial glasses near their measured densities. So fast a quench leaves more disorder than a real glass has, and the composition may really crystallise or unmix.", "cell": "Number 3 of 6. One cell's values scatter about the glass's.", "atoms_in_the_cell": {"As": 28, "Ge": 21, "Se": 34, "Si": 18}, "structure": {"method": "A learned potential's quench, last relaxed in r²SCAN+rVV10 by our DFT code.", "cubic_cell_side_angstrom": 13.782, "positions_angstrom": {"As": [[1.33, 10.89, 7.16], [5.94, 4.98, 7.48], [7.8, 6.59, 10.56], [3.4, 12.14, 4.72], [7.35, 3.41, 0.43], [9.74, 7.37, 13.06], [2.74, 6.77, 11.07], [8.76, 8.74, 11.23], [7.38, 10.95, 0.73], [3.29, 8.48, 9.4], [1.15, 0.83, 5.57], [2.21, 7.11, 7.6], [4.96, 11.27, 1.33], [5.21, 9.08, 5.79], [7.85, 5.88, 0.07], [3.73, 9.24, 2.11], [9.13, 10.03, 4.94], [2.19, 5.19, 9.23], [7.57, 10.39, 8.48], [1.13, 2.85, 6.98], [13.13, 8.85, 9.98], [2.26, 7.67, 0.79], [6.64, 12.2, 7.02], [9.29, 0.13, 12.93], [5.58, 12.22, 3.54], [4.34, 3.93, 8.86], [12.27, 0.42, 1.59], [5.87, 6.88, 8.99]], "Ge": [[1.63, 4.96, 5.63], [5.07, 7.78, 3.68], [9.73, 12.38, 4.82], [12.51, 0.88, 5.28], [6.9, 8.28, 7.35], [0.38, 7.65, 2.51], [13.71, 3.45, 2.04], [10.99, 5.78, 11.62], [3.38, 3.76, 4.32], [5.07, 5.3, 3.41], [3.89, 11.07, 6.97], [8.76, 13.52, 6.79], [11.77, 2.71, 3.75], [5.87, 6.31, 12.22], [11.8, 8.01, 1.19], [9.59, 2.81, 2.41], [10.7, 6.0, 9.17], [1.45, 10.03, 9.43], [2.51, 4.21, 0.53], [1.48, 13.28, 7.64], [10.12, 13.51, 8.89]], "Se": [[8.64, 13.25, 2.88], [12.19, 12.24, 4.65], [12.31, 7.95, 6.36], [8.61, 6.97, 6.23], [8.22, 1.96, 6.01], [1.11, 8.84, 4.53], [5.45, 0.55, 0.21], [7.09, 8.38, 2.56], [3.64, 0.28, 8.41], [10.93, 4.2, 0.84], [5.12, 8.67, 12.4], [1.06, 11.72, 1.9], [6.96, 2.27, 10.82], [11.31, 11.44, 8.14], [0.04, 0.18, 9.39], [13.28, 5.77, 12.47], [12.94, 5.21, 8.69], [11.23, 4.36, 5.5], [4.7, 2.14, 5.46], [2.42, 2.51, 2.45], [9.34, 4.04, 8.75], [0.86, 9.18, 13.26], [3.61, 3.21, 12.26], [7.42, 4.81, 3.76], [6.58, 11.98, 11.19], [1.35, 0.55, 12.96], [11.6, 1.38, 7.55], [0.18, 5.42, 3.58], [12.35, 2.22, 11.71], [10.42, 6.88, 3.04], [2.48, 11.5, 11.01], [11.07, 10.46, 1.59], [12.54, 12.14, 12.1], [4.56, 5.49, 1.13]], "Si": [[3.43, 2.32, 7.36], [8.58, 2.35, 12.47], [0.77, 12.9, 11.27], [10.61, 3.51, 12.45], [8.3, 6.45, 2.4], [12.85, 0.41, 13.09], [10.07, 2.99, 6.85], [0.55, 7.6, 11.6], [6.95, 9.98, 12.33], [12.59, 11.94, 2.28], [7.13, 12.96, 13.2], [10.31, 7.83, 7.52], [5.69, 2.51, 12.73], [13.62, 7.32, 8.17], [6.8, 10.77, 5.1], [9.91, 0.66, 1.4], [2.24, 10.49, 3.49], [9.64, 10.1, 7.37]]}}, "density": {"method": "The volume that VASP's r²SCAN+rVV10 gave after the learned potential's quench.", "known_error": "It was about 4% under the measured density in 32 chalcogenide glasses and films.", "g_per_cm3": 4.32}, "thermal_conductivity": {"method": "Calculated by the harmonic theory of Allen and Feldman, in r²SCAN+rVV10 without spin, by our plane-wave PAW DFT code. That relaxed the cell's atoms again at its volume, to 0.003 eV/Å, and found its force constants by perturbation theory, at 300 eV and Γ. They were interpolated to 4×4×4 wavevectors. The long-ranged forces of the Born charges are left out in this cell, where the filled and empty levels at that k-point, which may be a defect's, lie within 0.5 eV, and the levels there are smeared by 0.05 eV. A mode's diffusivity sums its couplings to the others by the heat flux, and we gave that sum's delta function a Gaussian's standard deviation of 0.5 meV, which is four spacings of the lower half of the modes. The modes have Bose–Einstein statistics, and the structure is frozen at every temperature. Anharmonicity, the long free paths of sound waves, any electrons' heat and a film's interfaces are left out.", "known_error": "It usually reads low, and it failed its check on changes. For about 35 chalcogenide glasses and films at room temperature, it gave a median of about 0.75 of the measured value, and 0.6 to 1.15 for eight in ten. Most bulk selenides read about 0.7, as did Ge₂Sb₂Te₅, the best-measured film, while one laboratory's films and two Te-rich glasses mostly read high. It followed the changes among bulk Ge–Ga–Se glasses, but among like tellurides it did worse than assuming none. Other temperatures are unchecked, and many such glasses soften or crystallise below 600 K.", "at_300_k_w_per_m_k": 0.195, "along_x_y_and_z_at_300_k_w_per_m_k": [0.196, 0.22, 0.17], "by_temperature_w_per_m_k": {"100 K": 0.172, "150 K": 0.185, "200 K": 0.191, "250 K": 0.194, "300 K": 0.195, "400 K": 0.197, "500 K": 0.198, "600 K": 0.198}}, "run_times": ["r²SCAN+rVV10 relaxation, perturbation theory and Allen–Feldman sums in our DFT code (101 atoms): 823 s on 16 vCPUs (AMD EPYC)."]}